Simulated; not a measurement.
{"step": "H in a bond of the channel → H on the interface's O, in a cell of charge +1", "site": "one of the stack's own O atoms", "place": "1.3 Å into the amorphous SiO₂ from interface 2, 4H-SiC(1-100) under SiO₂", "stack": "SiO₂ on 4H-SiC(1-100)", "series": ["a proton that crosses the interface in a stack of SiO₂ on 4H-SiC(1-100)"], "model": "The clean cell has 265 atoms and is 12.3 × 10.1 Å in the plane. It repeats 13 Å of 4H-SiC and 12 Å of amorphous SiO₂, with no vacuum. In the plane the 4H-SiC has r²SCAN's lattice constant (a = 3.078 Å). The film is one small, fully bonded network of about 2.2 g/cm³, which stands in for the glass. Interface 1 has seven Si–O, four C–Si and three C–O bonds to the film. Interface 2 has seven Si–O, five C–Si and two C–O bonds to the film. The cell is one of 48 networks that were annealed by switching bonds under a model of springs, with four H atoms on chosen sorts of site. The learned potential PET-MAD relaxed the lowest, and r²SCAN chose among eight for a low energy, a clean gap, a small field in the channel and a usual density. The cell was aged until 47 anneals and pushes with PET-MAD proposed nothing that r²SCAN put 0.01 eV lower. r²SCAN then relaxed its atoms and its period. A real interface has many local structures, and this is only one.", "method": "Plane-wave PAW DFT in our DFT code, with waves that fade out about a cutoff of 510 eV and end at 561, the one k-point (¼, ¼, ¼) and 0.01 eV of Gaussian smearing. A model of springs sketched routes for this step, with its possible partners and the sides from which they meet. A learned potential followed those, and proposed 3 routes. The meta-GGA r²SCAN took a single point at each one's top, and relaxed the ends of the lowest 2, with all atoms free in a fixed lattice. It ran a climbing-image nudged elastic band of five inner images on 2 of them, and the one with about the lowest top is given, with a preference for the named bonds and for low ends. The screened hybrid HSE06 then relaxed that route's ends and band again. The values in the double range-separated hybrid HISS are single points on HSE06's structures. A charge's periodic images are removed by this study's own solution of Komsa and Pasquarello's model for layered dielectrics. A band edge is the bulk's in the same functional, lined up by the potential in its layer. Every functional's start, top and end were solved with a search for lower electronic states. This is one step at one site of one model, and another mechanism can be lower. The energies have no vibrations, tunnelling or temperature.", "known_errors": "Against 10 measured activation energies of H₂'s reaction with dangling bonds and of the H's loss, with zero-point terms, HSE06 was 0.35 eV off on average (16% of their size). That missed our marks, but beat predicting no change between like cases. The others' mean misses were: HISS 0.36 eV (17%), r²SCAN 0.39 eV (18%). At the Si and Ge of a channel, its barriers counted from H₂ in the gas were on average 0.33 eV too low (21%), and its energies to free an H atom 0.48 eV too high (18%). Some of the measured barriers count from H₂ dissolved in the oxide, which could move that first error by 0.1 eV (6%) either way. Those are all in Si, SiGe, SiC or SiO₂, and no other material's, passivant's or step's energy was checked. In 162 cases drawn at random, a wider search from another seed found a top over 0.1 eV lower in r²SCAN for 11, by up to 1.05 eV (65% of its barrier). In 124 cases, VASP's r²SCAN barrier on the same structures differed by 0.01 eV on average (0.9%).", "notes": ["In HSE06 and r²SCAN H266 starts on C5 alone, and not midway in a bond."], "conventions": "The reaction energy is the end's less the start's. Each is this route's own local minimum, with the reactants or the products side by side, and their lowest form can lie well under it. Atoms keep their numbers in the clean stack, but for added ones and the site's own H, which follow those, and z runs across the layers. Each near atom is given in one periodic image, so a bond may cross the cell's edge. An IAO charge is an atom's charge in our DFT code's intrinsic atomic orbitals. This thin cell's gap is wider than the bulk's, so it can hold a carrier on atoms that it would leave in a thick layer.", "bonds_in_HSE06": {"broken": ["C5–H266"], "formed": ["Si3–C5", "O222–H266"]}, "barrier_eV": {"HSE06": 0.93, "HISS": 1.06, "r²SCAN": 0.93}, "reverse_barrier_eV": {"HSE06": 1.74, "HISS": 1.89, "r²SCAN": 1.67}, "reaction_energy_eV": {"HSE06": -0.8, "HISS": -0.82, "r²SCAN": -0.74}, "agreement_of_the_functionals": {"spread_of_the_barrier": "0.13 eV, or 14% of HSE06's barrier", "all_give_the_reaction_energy_one_sign": true}, "paths": {"HSE06": {"distance_along_it_angstrom": [0.0, 0.52, 1.03, 1.69, 2.5, 3.24, 3.97], "uncorrected_energy_eV": [0.0, 0.14, 0.93, -0.17, -0.72, -0.79, -0.83], "lengths_angstrom": {"Si3–C5": [2.22, 2.06, 1.95, 1.9, 1.88, 1.88, 1.88], "Si3–H266": [1.86, 1.82, 1.76, 2.08, 2.39, 2.45, 2.38], "C5–H266": [1.12, 1.14, 1.52, 2.27, 2.92, 3.29, 3.54], "O222–H266": [2.12, 1.86, 1.3, 0.98, 0.97, 0.97, 0.97]}}, "r²SCAN": {"distance_along_it_angstrom": [0.0, 0.56, 1.05, 1.78, 2.58, 3.3, 3.99], "uncorrected_energy_eV": [0.0, 0.16, 0.93, -0.2, -0.67, -0.73, -0.77], "lengths_angstrom": {"Si3–C5": [2.25, 2.06, 1.95, 1.89, 1.88, 1.88, 1.88], "Si3–H266": [1.86, 1.81, 1.77, 2.12, 2.41, 2.43, 2.38], "C5–H266": [1.12, 1.14, 1.54, 2.35, 2.96, 3.29, 3.54], "O222–H266": [2.13, 1.85, 1.3, 0.98, 0.97, 0.97, 0.98]}}}, "hydrogen's_vibrations_in_r²SCAN": {"moving_atoms_with_all_others_held": ["H266"], "harmonic_modes_per_cm": {"start": [572, 1217, 2689], "top": ["1506i", 935, 1686], "end": [452, 1042, 3476]}, "zero_point_energy_to_add_eV": {"barrier": {"H": -0.115, "D": -0.081}, "reverse_barrier": {"H": -0.146, "D": -0.103}, "reaction_energy": {"H": 0.03, "D": 0.022}}}, "rates": {"about": "Estimates as (kT/h) exp(−barrier/kT), with any zero-point term above, and with no entropy or tunnelling. They are for atoms that already lie as at that end, so the supply of a reactant isn't in them. A barrier under 0.15 eV has none, nor has a path with no top between its ends, or an end that is held or that lies over a dip. The isotope ratio is from the harmonic partition functions of the modes above. An error of 0.1 eV is a factor of 18 at 125 °C, and of 6 at 400 °C.", "forward at 125 °C": {"log10_per_second": {"HSE06": 2.6, "HISS": 1.0, "r²SCAN": 2.6}, "spread_in_decades": 1.6, "rate_over_that_with_D_for_every_moving_H": 2.9}, "forward at 400 °C": {"log10_per_second": {"HSE06": 7.0, "HISS": 6.1, "r²SCAN": 7.0}, "spread_in_decades": 0.9, "rate_over_that_with_D_for_every_moving_H": 2.0}, "reverse at 125 °C": {"log10_per_second": {"HSE06": -7.3, "HISS": -9.2, "r²SCAN": -6.4}, "spread_in_decades": 2.8, "rate_over_that_with_D_for_every_moving_H": 4.0}, "reverse at 400 °C": {"log10_per_second": {"HSE06": 1.2, "HISS": 0.1, "r²SCAN": 1.7}, "spread_in_decades": 1.6, "rate_over_that_with_D_for_every_moving_H": 2.4}}, "electrons_in_HSE06": {"gap of 4H-SiC, eV": 3.13, "start": {"iao_charges": {"H266": 0.24, "Si3": 1.35, "C5": -1.03, "O222": -0.89}}, "top": {"iao_charges": {"H266": 0.34, "Si3": 1.3, "C5": -1.09, "O222": -0.81}}, "end": {"iao_charges": {"H266": 0.44, "Si3": 1.23, "C5": -1.1, "O222": -0.73}}}, "ends_in_HSE06": {"start": [{"atom": "H266", "bonds_angstrom": {"C5": 1.119}}, {"atom": "Si3", "bonds_angstrom": {"O222": 1.647, "C15": 1.827, "C16": 1.843}, "bond_angles_degrees": [105.5, 114.7, 120.0]}, {"atom": "C5", "bonds_angstrom": {"H266": 1.119, "Si18": 1.922, "Si17": 1.971, "Si182": 1.999}, "bond_angles_degrees": [72.9, 105.3, 106.5, 110.6, 118.4, 129.4]}, {"atom": "O222", "bonds_angstrom": {"Si3": 1.647, "Si185": 1.673}, "bond_angles_degrees": [119.1]}], "end": [{"atom": "H266", "bonds_angstrom": {"O222": 0.973}}, {"atom": "Si3", "bonds_angstrom": {"O222": 1.843, "C15": 1.861, "C16": 1.869, "C5": 1.88}, "bond_angles_degrees": [98.9, 109.0, 109.5, 110.4, 113.9, 114.0]}, {"atom": "C5", "bonds_angstrom": {"Si3": 1.88, "Si18": 1.906, "Si182": 1.907, "Si17": 1.932}, "bond_angles_degrees": [103.7, 105.0, 106.0, 107.1, 109.3, 125.2]}, {"atom": "O222", "bonds_angstrom": {"H266": 0.973, "Si185": 1.786, "Si3": 1.843}, "bond_angles_degrees": [111.4, 118.2, 120.6]}]}, "near_atoms_in_HSE06_angstrom": {"start": {"H266": [0.48, 0.4, 0.28], "O222": [-0.04, -1.59, -0.21], "C5": [0.38, 1.09, 1.16], "Si3": [0.26, -1.12, 1.34], "Si182": [0.31, 2.22, -0.49], "O258": [1.34, 1.56, -1.5], "O243": [-1.23, 2.12, -0.9], "Si185": [-1.42, -2.48, -0.53], "Si17": [-1.24, 1.57, 2.18], "C15": [-1.25, -1.53, 2.28], "O240": [-2.67, -1.53, -0.11], "Si18": [1.96, 1.61, 2.11], "Si1": [-2.79, -0.9, 1.38], "C16": [1.84, -1.61, 2.16], "O213": [3.15, -1.47, -0.3], "O264": [0.79, 3.74, -0.3], "Si4": [3.39, -1.01, 1.26], "O229": [-1.3, -3.71, 0.56], "O207": [-1.71, -2.81, -2.07], "Si13": [-1.25, -3.44, 2.21], "C19": [-1.21, 3.44, 2.26], "Si34": [-1.21, -0.94, 4.05], "Si37": [1.86, -0.95, 3.98], "C20": [1.92, 3.49, 2.21], "Si14": [1.86, -3.5, 2.25], "O232": [1.86, -4.16, 0.75]}, "top, those over 0.1 Å from the start": {"H266": [0.0, 0.0, 0.0], "O222": [-0.09, -1.28, -0.22], "C5": [0.32, 0.96, 1.14], "Si3": [0.29, -0.97, 1.44], "Si182": [0.32, 2.08, -0.47], "Si185": [-1.42, -2.35, -0.54], "O264": [0.81, 3.62, -0.27], "O229": [-1.17, -3.57, 0.52], "O207": [-1.68, -2.7, -2.09]}, "end, those over 0.1 Å from the start": {"H266": [0.86, -1.92, -0.68], "O222": [0.02, -1.62, -0.28], "C5": [0.36, 1.02, 1.23], "Si3": [0.3, -0.86, 1.38], "Si182": [0.34, 1.99, -0.41], "O258": [1.34, 1.38, -1.49], "O240": [-2.59, -1.47, -0.12], "O213": [3.05, -1.46, -0.33], "O264": [0.84, 3.55, -0.27]}}, "other_routes_in_r²SCAN": ["Its top lies 0.20 eV over the given one's."], "run_times": ["r²SCAN relaxation in our DFT code (265 atoms): 40 s on 16 vCPUs (AMD EPYC).", "r²SCAN single point with a search for lower states in our DFT code (265 atoms): 95 s on 16 vCPUs (AMD EPYC).", "sketches of the reaction's routes from a model of springs: 6 s on 2 vCPUs (AMD EPYC).", "searches for saddles and their ends with a learned potential, and not DFT (266 atoms): 21 s on one shared H100.", "r²SCAN single point in our DFT code, 3 runs (266 atoms): 30 to 108 s each on 16 vCPUs (AMD EPYC, Intel Xeon).", "r²SCAN relaxation of a reaction's end in our DFT code, 4 runs (266 atoms): 60 to 92 s each on 16 vCPUs (AMD EPYC, Intel Xeon, Intel Xeon 6975P-C).", "r²SCAN elastic band in our DFT code, 2 runs (266 atoms): 25 to 32 s each on one H100.", "r²SCAN single point with a search for lower states in our DFT code, 3 runs (266 atoms): 10 to 11 s each on one H100.", "HSE06 relaxation in our DFT code (265 atoms): 244 s on 16 vCPUs (AMD EPYC).", "HSE06 single point with a search for lower states in our DFT code (265 atoms): 29 s on one H200.", "HSE06 relaxation of a reaction's end in our DFT code, 2 runs (266 atoms): 12 s each on one H100.", "HSE06 elastic band in our DFT code (266 atoms): 64 s on one H100.", "HSE06 single point with a search for lower states in our DFT code, 3 runs (266 atoms): 29 s each on one H100.", "HISS single point with a search for lower states in our DFT code, 4 runs (265 to 266 atoms): 43 to 60 s each on one H100.", "r²SCAN displacements of hydrogen in our DFT code, 3 runs (266 atoms): 198 to 205 s each on 16 vCPUs (AMD EPYC 9755)."]}